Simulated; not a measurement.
{"formula": "Cs2AgCrI6", "space_group": "Fm-3m", "property": "magnetocrystalline anisotropy and orbital moments", "method": {"name": "r²SCAN with spin–orbit coupling, in the projected form, by second variation", "program": "dft", "known_error": "On insulators with first-row d³ or high-spin d⁵ ions in our tests, it missed the measured anisotropy by up to 0.35 meV per magnetic atom. On eight of those in the DFT code, second variation missed by up to 0.13 meV, which was half of that crystal's measured value, and gave the wrong sign for one with a tiny anisotropy. r²SCAN has no unique form for spins that can tilt. On 60 random magnets with small cells, in the DFT code but with older PAW data and coarser k-meshes, the spin–orbit part in its multicollinear form, which we trust less, differed from the projected form's by a median of 21%, and had the other sign for 6. In the projected form, second variation came within 10% of self-consistent runs for 56 of the 58 of those that had both."}, "notes": ["None of the insulators with first-row d³ or high-spin d⁵ ions that we set against measurement had a measured anisotropy over 0.3 meV per magnetic atom. Where the calculated one was larger, PBE and r²SCAN have differed by as much as a factor of two or three.", "The anisotropy is for 0 K, and includes the dipolar energy. We haven't tested the orbital moments against measurements.", "The remaining notes are on the crystal's structure and ground state.", "In our tests on five chlorides and bromides, the gap in r²SCAN with a U was up to 1.5 eV too narrow.", "With spin–orbit coupling a gap in r²SCAN+U+rVV10 is usually too narrow, so it needn't be nearer the real one than the gap without.", "r²SCAN+U+rVV10 can choose the wrong magnetic order, or give one to a crystal that really has none."], "caution": "The crystal's structure or ground state is in some doubt; see the notes after the results.", "structure": {"cell": {"a": 11.494}, "sites": [["Cs", "8c", 0.25, 0.25, 0.25], ["Ag", "4a", 0, 0, 0], ["Cr", "4b", 0.5, 0.5, 0.5], ["I", "24e", 0.2585, 0, 0]], "relaxed_in": "r²SCAN+U+rVV10 (U = 1 eV on Cr)", "starting_structure": "a calculated one from the Alexandria database"}, "values": {"anisotropy_constant_MJ_per_m3": -0.26, "anisotropy_energy_meV_per_magnetic_atom": -0.62, "easy_plane_at_right_angles_to": "c", "direction_is_clear_of_the_known_error": true, "orbital_moments_μB": {"spins along c": {"Cr": 0.049, "I": 0.01}, "spins along a": {"Cr": 0.047, "I": 0.011}}}, "ground_state": {"method": "r²SCAN+U+rVV10", "program": "dft", "energy_above_hull_meV_per_atom": 25, "magnetic_order": "antiferromagnetic"}, "notes_on_the_results": {"notes": ["In the calculated order, spins are opposed in 2/3 of the Cr–Cr pairs at 8.13 Å and in none at 11.49 Å. The real crystal's pattern can be another.", "Spin–orbit coupling is added to the collinear state by second variation. In r²SCAN the spin moments within atomic spheres are Cr ±3.19, I ±0.03 μB. This calculation leaves out the U, so its moments and gap differ from the ground state's. Without spin–orbit coupling, and on a rough k-mesh, the gap is about 0.7 eV.", "The spins lie in the plane at right angles to c. Along c they cost 0.62 meV per magnetic atom more, so K = −0.260 MJ/m³, to within about 0.002 from the k-points and their smearing. The order has less symmetry than the crystal, and this is for the domain whose spins are reversed by the shortest step along [011] and kept by that along [110].", "In meV per magnetic atom, the energy along a less that along c is made of −0.61 from spin–orbit coupling in second variation and +0.00 from the dipolar fields between the atoms (without a sample's shape). Half the change in each element's spin–orbit energy is Cs +0.00, Ag −0.03, Cr −0.04, I −0.53. That splits what two elements cause together equally between them, and would add up to the first part if second order were exact.", "Orbital moments are means over a site's atoms, projected on orthogonalised (Löwdin) atomic orbitals, in second variation, and positive where parallel to the atom's spin.", "The dipolar part is summed over the spin density of the run without spin–orbit coupling. It leaves out each atom's field on itself, taking an atom to be all the points that lie nearest to it.", "In its projected form, r²SCAN sees the spin density only along the direction that is being tested, so a tilt of the spins away from that direction has no exchange field.", "The finest k-mesh has 256 points, with a smearing of 0.05 eV. The directions are compared by their free energies at that smearing. The PAW data and the cutoff, of 528 eV, are the defaults of the DFT code.", "The remaining notes are on the crystal's structure and ground state.", "In its magnetic order, a distortion strains the crystal by up to 0.4% and shifts atoms by up to 0.02 Å, which is averaged out in the structure that is given.", "The ground state's band edges weren't searched for again with spin–orbit coupling, so its gap with that may be too wide."]}, "run_times": {"this_property": ["r²SCAN single point (20 atoms, 32 k-points, spin-polarised): 32 s on 8 vCPUs (Intel Xeon).", "NumPy and SciPy, dipolar sum over the spin density: 20 s on 8 vCPUs (Intel Xeon).", "r²SCAN single point with force-theorem magnetic anisotropy, continued from the converged state, 2 runs (20 atoms, 32 k-points, spin-polarised): 2.5 min and 6.7 min (256-point k-mesh for the non-self-consistent bands) on 8 vCPUs (Intel Xeon).", "Together these used 81 vCPU-minutes."]}}